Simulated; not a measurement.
{"formula": "LaAg2IrO6", "space_group": "P2_1/c", "property": "Bader charges", "method": {"name": "r²SCAN, with Bader's analysis of the density", "program": "our DFT code", "known_error": "In our tests on over 100 crystals, our DFT code's and VASP's mean charges of an element differed by 0.01 e in the median, and by about 0.3 e at most, in perchlorates, where our DFT code's match a calculation with all the electrons."}, "notes": ["A Bader charge is not an oxidation state: in a salt it's usually smaller, and in an alloy it also counts how the atoms share the space.", "Our own script averages the atoms' charges, and gives any maximum of the density on a bond between two like atoms of a non-metal or metalloid to those atoms.", "Electrons between the atoms, as in an electride, count as an atom's unless the density has a maximum there.", "The values leave out spin–orbit coupling.", "The remaining notes are on the crystal's structure and ground state.", "Without a U, r²SCAN can turn an insulating oxide or halide with moments into a metal.", "The magnetic orders were compared without spin–orbit coupling, which is strong on Ir, and can change which is lowest.", "r²SCAN can give a metal moments that are too large, or that the real one lacks, and can choose the wrong order."], "structure": {"cell": {"a": 5.739, "b": 5.719, "c": 9.986, "beta": 124.67}, "sites": [["Ag", "4e", 0.2374, 0.0216, 0.7443], ["La", "2a", 0, 0, 0], ["Ir", "2d", 0.5, 0, 0.5], ["O", "4e", 0.1891, 0.071, 0.2809], ["O", "4e", 0.2449, 0.6474, 0.0377], ["O", "4e", 0.4263, 0.2123, 0.0644]], "relaxed_in": "r²SCAN", "starting_structure": "a calculated one from the Alexandria database"}, "values": {"mean_charges_e": {"Ag": 0.78, "La": 2.17, "Ir": 2.36, "O": -1.02}, "mean_basin_volumes_Å3": {"Ag": 17.1, "La": 18.2, "Ir": 10.2, "O": 12.0}}, "ground_state": {"method": "r²SCAN", "program": "our DFT code", "energy_above_hull_meV_per_atom": 89, "magnetic_order": "antiferromagnetic"}, "run_times": {"this_property": ["Our DFT code, r²SCAN single point with Bader charges (40 atoms, 168 k-points, spin-polarised): 3.8 min on 16 vCPUs (AMD EPYC)."]}}